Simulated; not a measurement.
{"formula": "CsY(SeO3)Cl2", "space_group": "P2_1/c", "property": "effective masses", "method": {"name": "r²SCAN+rVV10 without spin–orbit coupling or phonons, as the bare bands' conductivity masses, averaged over each edge's carriers at 300 K", "program": "The DFT code and BoltzTraP2 26.3.1"}, "notes": ["A carrier's mass is the harmonic mean over directions.", "The distance to the next band is the least at one k-point, among the states within 0.1 eV of the edge.", "Values are capped at 50 mₑ. A heavier mass is only rough, and the interpolation's noise can make it far too light.", "Coordinates of k are in the reciprocal axes of the conventional cell.", "The remaining notes are on the crystal's structure and ground state.", "The gap in r²SCAN+rVV10 is typically 20 to 30% too narrow, by our tests."], "caution": "Some of these results are doubtful; see the notes after them.", "values": {"electron_mass_mₑ": 5.6, "electron_masses_by_direction_mₑ": {"along b": 3.3, "along a": 4.3, "normal to the ab plane": "over 50"}, "electron_density_of_states_mass_mₑ": 8.5, "effective_density_of_conduction_states_at_300_K_per_cm3": 6.2e+20, "conduction_bottom_at": "near k = (0.42, 0, −0.33)", "distance_to_the_next_conduction_band_eV": 0.0, "hole_mass_mₑ": 11, "hole_masses_by_direction_mₑ": {"at 6° from the normal to the bc plane": 8.5, "at 6° from c": 14, "along b": 14}, "hole_density_of_states_mass_mₑ": 13, "effective_density_of_valence_states_at_300_K_per_cm3": 1.2e+21, "valence_top_at": "near k = (0.15, 0.28, 0.29)", "distance_to_the_next_valence_band_eV": 0.0}, "structure": {"cell": {"a": 6.623, "b": 6.933, "c": 17.593, "beta": 102.51}, "sites": [["Cs", "4e", 0.246, 0.2102, 0.0579], ["Y", "4e", 0.1388, 0.67, 0.2576], ["Se", "4e", 0.3611, 0.1785, 0.2948], ["Cl", "4e", 0.1262, 0.6907, 0.1071], ["Cl", "4e", 0.2342, 0.6383, 0.4108], ["O", "4e", 0.178, 0.1555, 0.7524], ["O", "4e", 0.1863, 0.5057, 0.7697], ["O", "4e", 0.4907, 0.6606, 0.2706]], "relaxed_in": "r²SCAN+rVV10", "starting_structure": "a calculated one from the Materials Project"}, "ground_state": {"method": "r²SCAN+rVV10", "program": "dft", "energy_above_hull_meV_per_atom": 3, "magnetic_order": "none"}, "notes_on_the_results": {"notes": ["Electrons, whose edge lies at a point near k = (0.42, 0, −0.33): 3.29 mₑ along b, 4.35 along a and 150 normal to the ab plane, with a harmonic mean of 5.55. Their density-of-states mass, with all bands and valleys, is 8.47 mₑ. At the edge's own wavevector, the next band lies 0.01 eV higher. Among the states within 0.1 eV of the edge, that vertical distance falls to zero."], "on_the_method": {"known_error": "We have no test on bands as narrow as its electrons' and holes', whose masses depend strongly on the functional, and whose real carriers often hop as small polarons."}}, "run_times": {"this_property": ["r²SCAN+rVV10 single point with band energies, 6 runs (32 atoms, 12 k-points): from 8 s (bands at 2 k-points) to 1.8 min (bands at 320 k-points) on 16 vCPUs (AMD EPYC), summing to 5.3 min.", "BoltzTraP2, band interpolation and Boltzmann transport (32 atoms, 22 bands, 422 irreducible k-points): 8 s on 4 vCPUs (AMD EPYC).", "Together these used 85 vCPU-minutes."]}}